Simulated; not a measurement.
{"series": "recombinative desorption, as the reaction changes (crystal: GaN; face: (10-10); cover of the other sites: none; site: two bonded surface atoms; site's atoms: Sc and N)", "what_changes": "the reaction", "about": "These values are gathered from the members' own records, and the series may have further members that aren't given here. A pair of members is compared in the methods that have both. The methods disagree on it if two put it in opposite orders, each by more than any stated margin, and it's otherwise too close to tell if one is within that margin. Signs are counted likewise. A percentage is null where the mean size is within the margin. Agreement between methods doesn't show that they're right.", "quantities": [{"quantity": "the barrier from the lowest earlier minimum on the surface to the saddle, in eV", "methods_and_checks": ["Plane-wave PAW DFT on slabs in the DFT code, with no zero-point terms. A learned potential proposed the structures, r²SCAN+rVV10 converged them, and any other method is a single point on those. This sort of step missed our check against measurements. Against 6 measured barriers to the desorption of H₂ from Si, Ge and diamond, and of HCl and HBr from Ge, with zero-point terms added and the lowest of our mechanisms for each, r²SCAN+rVV10 was off by 0.33 eV on average (15% of their mean size), and too high in 4. On the same structures the error was 0.34 eV (15%) in HSE06-D3(BJ), 0.43 eV (19%) in rev-vdW-DF2, 0.49 eV (21%) in RPBE. Of 8 differences over 0.3 eV between those cases, r²SCAN+rVV10 had the right sign in 8, and was off by 0.63 eV (39%) on average. Most of the references rest on desorption peaks with an assumed prefactor, and are uncertain by about 15%. The largest misses, on diamond, are each for one mechanism. RPBE has no dispersion term, so can put a state that dispersion binds, as it does a large adsorbed molecule, far too high. The methods' agreement is therefore also counted without it."], "members": [{"member": "CH₃* + H* → CH₄(g), at two bonded surface atoms (Sc–CH₃ and N–H)", "r²SCAN+rVV10": 0.96, "HSE06-D3(BJ)": 1.07, "rev-vdW-DF2": 0.87, "RPBE": 0.95, "ωB97M-V": 1.25}, {"member": "H* + H* → H₂(g), at two bonded surface atoms (Sc–H and N–H)", "r²SCAN+rVV10": 0.84, "HSE06-D3(BJ)": 0.98, "rev-vdW-DF2": 0.75, "RPBE": 0.8, "ωB97M-V": 1.19}], "agreement": {"margin": 0.03, "all methods but RPBE": {"on_each_member's_sign": {"agree": 2, "disagree": 0}, "on_each_pair's_order": {"agree": 1, "disagree": 0}}, "all methods": {"on_each_member's_sign": {"agree": 2, "disagree": 0}, "on_each_pair's_order": {"agree": 1, "disagree": 0}}, "HSE06-D3(BJ) against r²SCAN+rVV10": {"on_each_member's_sign": {"agree": 2, "disagree": 0}, "on_each_pair's_order": {"agree": 1, "disagree": 0}, "mean_difference": 0.125, "mean_absolute_difference_as_percent_of_the_mean_size": 13.9, "mean_absolute_difference_in_changes_between_members_as_percent_of_their_mean_size": 25.0}, "rev-vdW-DF2 against r²SCAN+rVV10": {"on_each_member's_sign": {"agree": 2, "disagree": 0}, "on_each_pair's_order": {"agree": 1, "disagree": 0}, "mean_difference": -0.09, "mean_absolute_difference_as_percent_of_the_mean_size": 10.0, "mean_absolute_difference_in_changes_between_members_as_percent_of_their_mean_size": 0.0}, "ωB97M-V against r²SCAN+rVV10": {"on_each_member's_sign": {"agree": 2, "disagree": 0}, "on_each_pair's_order": {"agree": 1, "disagree": 0}, "mean_difference": 0.32, "mean_absolute_difference_as_percent_of_the_mean_size": 35.6, "mean_absolute_difference_in_changes_between_members_as_percent_of_their_mean_size": 50.0}, "RPBE against r²SCAN+rVV10": {"on_each_member's_sign": {"agree": 2, "disagree": 0}, "on_each_pair's_order": {"agree": 1, "disagree": 0}, "mean_difference": -0.025, "mean_absolute_difference_as_percent_of_the_mean_size": 2.8, "mean_absolute_difference_in_changes_between_members_as_percent_of_their_mean_size": 25.0}}}, {"quantity": "the largest rise on the whole way from the reactants to the products, any desorption included, in eV", "methods_and_checks": ["Plane-wave PAW DFT on slabs in the DFT code, with no zero-point terms. A learned potential proposed the structures, r²SCAN+rVV10 converged them, and any other method is a single point on those. This sort of step missed our check against measurements. Against 6 measured barriers to the desorption of H₂ from Si, Ge and diamond, and of HCl and HBr from Ge, with zero-point terms added and the lowest of our mechanisms for each, r²SCAN+rVV10 was off by 0.33 eV on average (15% of their mean size), and too high in 4. On the same structures the error was 0.34 eV (15%) in HSE06-D3(BJ), 0.43 eV (19%) in rev-vdW-DF2, 0.49 eV (21%) in RPBE. Of 8 differences over 0.3 eV between those cases, r²SCAN+rVV10 had the right sign in 8, and was off by 0.63 eV (39%) on average. Most of the references rest on desorption peaks with an assumed prefactor, and are uncertain by about 15%. The largest misses, on diamond, are each for one mechanism. RPBE has no dispersion term, so can put a state that dispersion binds, as it does a large adsorbed molecule, far too high. The methods' agreement is therefore also counted without it."], "members": [{"member": "CH₃* + H* → CH₄(g), at two bonded surface atoms (Sc–CH₃ and N–H)", "r²SCAN+rVV10": 0.96, "HSE06-D3(BJ)": 1.07, "rev-vdW-DF2": 0.87, "RPBE": 0.95, "ωB97M-V": 1.25}, {"member": "H* + H* → H₂(g), at two bonded surface atoms (Sc–H and N–H)", "r²SCAN+rVV10": 0.84, "HSE06-D3(BJ)": 1.04, "rev-vdW-DF2": 0.75, "RPBE": 0.8, "ωB97M-V": 1.19}], "agreement": {"margin": 0.03, "all methods but RPBE": {"on_each_member's_sign": {"agree": 2, "disagree": 0}, "on_each_pair's_order": {"agree": 0, "disagree": 0, "too_close_to_tell": 1}}, "all methods": {"on_each_member's_sign": {"agree": 2, "disagree": 0}, "on_each_pair's_order": {"agree": 0, "disagree": 0, "too_close_to_tell": 1}}, "HSE06-D3(BJ) against r²SCAN+rVV10": {"on_each_member's_sign": {"agree": 2, "disagree": 0}, "on_each_pair's_order": {"agree": 0, "disagree": 0, "too_close_to_tell": 1}, "mean_difference": 0.155, "mean_absolute_difference_as_percent_of_the_mean_size": 17.2, "mean_absolute_difference_in_changes_between_members_as_percent_of_their_mean_size": 75.0}, "rev-vdW-DF2 against r²SCAN+rVV10": {"on_each_member's_sign": {"agree": 2, "disagree": 0}, "on_each_pair's_order": {"agree": 1, "disagree": 0}, "mean_difference": -0.09, "mean_absolute_difference_as_percent_of_the_mean_size": 10.0, "mean_absolute_difference_in_changes_between_members_as_percent_of_their_mean_size": 0.0}, "ωB97M-V against r²SCAN+rVV10": {"on_each_member's_sign": {"agree": 2, "disagree": 0}, "on_each_pair's_order": {"agree": 1, "disagree": 0}, "mean_difference": 0.32, "mean_absolute_difference_as_percent_of_the_mean_size": 35.6, "mean_absolute_difference_in_changes_between_members_as_percent_of_their_mean_size": 50.0}, "RPBE against r²SCAN+rVV10": {"on_each_member's_sign": {"agree": 2, "disagree": 0}, "on_each_pair's_order": {"agree": 1, "disagree": 0}, "mean_difference": -0.025, "mean_absolute_difference_as_percent_of_the_mean_size": 2.8, "mean_absolute_difference_in_changes_between_members_as_percent_of_their_mean_size": 25.0}}}, {"quantity": "the reaction energy, in eV", "methods_and_checks": ["Plane-wave PAW DFT on slabs in the DFT code, with no zero-point terms. A learned potential proposed the structures, r²SCAN+rVV10 converged them, and any other method is a single point on those. This sort of step missed our check against measurements. Against 6 measured barriers to the desorption of H₂ from Si, Ge and diamond, and of HCl and HBr from Ge, with zero-point terms added and the lowest of our mechanisms for each, r²SCAN+rVV10 was off by 0.33 eV on average (15% of their mean size), and too high in 4. On the same structures the error was 0.34 eV (15%) in HSE06-D3(BJ), 0.43 eV (19%) in rev-vdW-DF2, 0.49 eV (21%) in RPBE. Of 8 differences over 0.3 eV between those cases, r²SCAN+rVV10 had the right sign in 8, and was off by 0.63 eV (39%) on average. Most of the references rest on desorption peaks with an assumed prefactor, and are uncertain by about 15%. The largest misses, on diamond, are each for one mechanism. RPBE has no dispersion term, so can put a state that dispersion binds, as it does a large adsorbed molecule, far too high. The methods' agreement is therefore also counted without it."], "members": [{"member": "CH₃* + H* → CH₄(g), at two bonded surface atoms (Sc–CH₃ and N–H)", "r²SCAN+rVV10": 0.58, "HSE06-D3(BJ)": 0.77, "rev-vdW-DF2": 0.42, "RPBE": 0.14, "ωB97M-V": 0.79}, {"member": "H* + H* → H₂(g), at two bonded surface atoms (Sc–H and N–H)", "r²SCAN+rVV10": 0.83, "HSE06-D3(BJ)": 1.04, "rev-vdW-DF2": 0.66, "RPBE": 0.52, "ωB97M-V": 1.09}], "agreement": {"margin": 0.03, "all methods but RPBE": {"on_each_member's_sign": {"agree": 2, "disagree": 0}, "on_each_pair's_order": {"agree": 1, "disagree": 0}}, "all methods": {"on_each_member's_sign": {"agree": 2, "disagree": 0}, "on_each_pair's_order": {"agree": 1, "disagree": 0}}, "HSE06-D3(BJ) against r²SCAN+rVV10": {"on_each_member's_sign": {"agree": 2, "disagree": 0}, "on_each_pair's_order": {"agree": 1, "disagree": 0}, "mean_difference": 0.2, "mean_absolute_difference_as_percent_of_the_mean_size": 28.4, "mean_absolute_difference_in_changes_between_members_as_percent_of_their_mean_size": 8.0}, "rev-vdW-DF2 against r²SCAN+rVV10": {"on_each_member's_sign": {"agree": 2, "disagree": 0}, "on_each_pair's_order": {"agree": 1, "disagree": 0}, "mean_difference": -0.165, "mean_absolute_difference_as_percent_of_the_mean_size": 23.4, "mean_absolute_difference_in_changes_between_members_as_percent_of_their_mean_size": 4.0}, "ωB97M-V against r²SCAN+rVV10": {"on_each_member's_sign": {"agree": 2, "disagree": 0}, "on_each_pair's_order": {"agree": 1, "disagree": 0}, "mean_difference": 0.235, "mean_absolute_difference_as_percent_of_the_mean_size": 33.3, "mean_absolute_difference_in_changes_between_members_as_percent_of_their_mean_size": 20.0}, "RPBE against r²SCAN+rVV10": {"on_each_member's_sign": {"agree": 2, "disagree": 0}, "on_each_pair's_order": {"agree": 1, "disagree": 0}, "mean_difference": -0.375, "mean_absolute_difference_as_percent_of_the_mean_size": 53.2, "mean_absolute_difference_in_changes_between_members_as_percent_of_their_mean_size": 52.0}}}]}